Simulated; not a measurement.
{"formula": "LaAu3(CN)6·3H2O", "space_group": "P6_3/mcm", "property": "Bader charges", "method": {"name": "r²SCAN+rVV10, with Bader's analysis of the density", "program": "our DFT code", "known_error": "In our tests on over 100 crystals, our DFT code's and VASP's mean charges of an element differed by 0.01 e in the median, and by about 0.3 e at most, in perchlorates, where our DFT code's match a calculation with all the electrons."}, "notes": ["A Bader charge is not an oxidation state: in a salt it's usually smaller, and in an alloy it also counts how the atoms share the space.", "Our own script averages the atoms' charges, and gives any maximum of the density on a bond between two like atoms of a non-metal or metalloid to those atoms.", "The values leave out spin–orbit coupling.", "The remaining notes are on the crystal's structure and ground state.", "In our tests on compounds of Rh, Ir, Pd, Pt or Au with oxygen or a halogen, the gap in r²SCAN+rVV10 was typically 30 to 50% narrower than HSE06's, which may itself be too wide.", "With spin–orbit coupling a gap in r²SCAN+rVV10 is usually too narrow, so it needn't be nearer the real one than the gap without."], "caution": "The crystal's structure or ground state is in some doubt; see the notes after the results.", "structure": {"cell": {"a": 6.427, "c": 19.101}, "sites": [["La", "2a", 0, 0, 0.25], ["Au", "6f", 0.5, 0, 0], ["C", "12k", 0.3629, 0, 0.0927], ["O", "6g", 0.6132, 0, 0.25], ["N", "12k", 0.2809, 0, 0.1469], ["H", "12k", 0.4774, 0, 0.7092]], "relaxed_in": "r²SCAN+rVV10", "starting_structure": "a measured one from the Crystallography Open Database"}, "values": {"mean_charges_e": {"La": 2.36, "Au": 0.34, "C": 0.91, "O": -1.25, "N": -1.48, "H": 0.63}, "mean_basin_volumes_Å3": {"La": 17.8, "Au": 24.5, "C": 11.0, "O": 17.4, "N": 19.4, "H": 2.0}}, "ground_state": {"method": "r²SCAN+rVV10", "program": "our DFT code", "energy_above_hull_meV_per_atom": 268, "magnetic_order": "none"}, "notes_on_the_results": {"notes": ["The remaining notes are on the crystal's structure and ground state.", "Its volume ends 5% smaller than in the measured structure from which it began.", "The ground state's band edges weren't searched for again with spin–orbit coupling, so its gap with that may be too wide."]}, "run_times": {"this_property": ["Our DFT code, r²SCAN+rVV10 single point with Bader charges (50 atoms, 72 k-points): 31 s on 16 vCPUs (AMD EPYC)."]}}